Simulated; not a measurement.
{"formula": "Cu2NpRuO8", "space_group": "Cmmm", "property": "Mössbauer parameters", "of": {"nucleus": "99Ru"}, "method": {"name": "r²SCAN", "program": "dft", "known_error": "In our tests its isomer shifts missed 11 measured ones by 0.06 mm/s on average, of a range of 1.9."}, "notes": ["The parameters are for atoms at rest. Velocities are for the γ ray of 89.4 keV. They are calculated without the U, on the structure and in the magnetic order that r²SCAN+U gave. The coupling is eQVzz, for the excited level's tabulated quadrupole moment Q of +231 mb (Stone, IAEA, INDC(NDS)-0833, 2021).", "The hyperfine field rests on the calculated magnetic order, leaves out its orbital and dipolar parts, which can be as large, and isn't given as a value. In our tests on two oxides, with parallel spins, it was 0.9 and 2.9 times the measured one.", "The isomer shift is against Ru metal, from the density at the nucleus by a straight line that is fitted to the measured shifts of 11 sites. Four of those are complex ions, which we calculated in salts of our own choice. We haven't compared this nucleus's calculated couplings with measured ones.", "Spin–orbit coupling is left out, which can move the gradients at and beside Np. In our tests it moved some heavy elements' by next to nothing, and Bi's in Bi₂Se₃ by over half.", "The gradients are those of the magnetic state, whose order, uneven filling of the orbitals or slight distortion can give a site a gradient or an asymmetry that the structure's symmetry forbids.", "The remaining notes are on the crystal's structure and ground state.", "A partly filled 5f shell has several states in r²SCAN, and a calculation can end in one that is up to 0.1 eV per atom above the lowest, with another gap and another ranking of the magnetic orders.", "The ground state's moments on neptunium are the spins alone, without the orbital moments that spin–orbit coupling brings. The real moments on neptunium, and their order, may be quite different, or they may vanish.", "r²SCAN puts the filled 5f levels of neptunium too high and the empty ones too low, so the real gap may be much wider than r²SCAN's, as it was by 1.5 to 2 eV in our tests of three dioxides.", "r²SCAN+U can choose the wrong magnetic order, or give one to a crystal that really has none.", "Where Cu is beyond divalent, the gap and the moments can be false: r²SCAN with a U gave both to LaCuO₃, whose films are paramagnetic metals (Wang et al., arXiv:2504.07369, 2025)."], "caution": "The crystal's structure or ground state is in some doubt; see the notes after the results.", "values": {"sites": {"Ru": {"isomer_shift_mm_per_s": 0.14, "quadrupole_coupling_mm_per_s": 0.4, "Vzz_1e21_V_per_m2": 5.2, "asymmetry": 0.12, "Vzz_axis": "along b", "contact_hyperfine_field_T": null}}}, "structure": {"cell": {"a": 6.487, "b": 6.441, "c": 6.417}, "sites": [["Cu", "4k", 0, 0, 0.2652], ["Np", "2b", 0.5, 0, 0], ["Ru", "2c", 0.5, 0, 0.5], ["O", "4g", 0.2062, 0, 0], ["O", "4h", 0.2259, 0, 0.5], ["O", "8n", 0, 0.295, 0.2665]], "relaxed_in": "r²SCAN+U (U = 3 eV on Cu)", "starting_structure": "a calculated one from the Alexandria database"}, "ground_state": {"method": "r²SCAN+U", "program": "dft", "energy_above_hull_meV_per_atom": 32, "magnetic_order": "ferrimagnetic", "kind_of_order_is_decided_in_this_method": false}, "notes_on_the_results": {"notes": ["At Ru the calculation gives a contact hyperfine field of +0.2 T, counted as positive along the crystal's net spin moment.", "By Löwdin's projections, Ru's d orbitals hold 6.03 electrons, and dxy + dx²−y² − (dxz + dyz)/2 − dz² is −0.25, with z along the axis of Vzz. These counts move charge from anions to cations, so they compare only between sites with like neighbours, and to about 0.03 electron. A positive imbalance makes Vzz more positive, but uneven p orbitals, which aren't counted, often outweigh it.", "The remaining notes are on the crystal's structure and ground state.", "The magnetic order is undecided, since most of the net moment is that of Np spins, alone or in chains or layers, on which the other spins' couplings largely cancel, and no order was obtained that differs only in that these alternate.", "The electrons with a U may settle in several states, and this is the lowest that a search found in this cell."]}, "run_times": {"this_property": ["r²SCAN single point, 3 runs (12 atoms, spin-polarised): from 63 s (72 k-points) to 2.8 min (256 k-points) on 4 vCPUs (Intel Xeon), summing to 6.6 min.", "r²SCAN single point with electric field gradients (12 atoms, 256 k-points, spin-polarised): 2.2 min on 4 vCPUs (Intel Xeon).", "Together these used 35 vCPU-minutes."]}}